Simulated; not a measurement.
{"formula": "Ca4Mg3Cu", "space_group": "P4/mmm", "property": "orbital make-up of the electronic states", "method": {"name": "r²SCAN, with Löwdin's projections of the states", "program": "our DFT code", "known_error": "In our tests on 61 crystals, our DFT code and VASP agreed within 0.05 eV on a centre and 1 point on a share nine times in ten, but another choice of orbitals often changes a share by 10 to 60% of itself, and typically moves a centre by 0.1 eV, or by 0.3 for an early metal's d and 0.7 for a metal's p."}, "notes": ["Our DFT code projects the states on free atoms' orbitals, made orthogonal by Löwdin's method, and our own script averages over energy, so counts and shares are approximate.", "A shell's centre is the mean energy of the middle 80% of its filled states, over all its element's atoms, and its marks are the means around their 10% and 90% points. Its count includes its share of the bonds, so a formally empty shell has one too.", "Energies are from the Fermi level, and states are counted down to −12 eV. A shell may have gaps between its marks, so its centre is a mean and needn't be a level. Weight in a distant band can pull a mark far out, and the centre too.", "Densities of states are of both spins, and are converged to about 5%, except beside narrow peaks and in dips. Those at the Fermi level are averaged over about 0.1 eV, so beside a steep edge they take in its tail.", "The empty d shell of Ca is projected on for the shares, and not for the counts.", "The d shell of Ca is wide enough to take in part of the neighbours' states, so its weight at the Fermi level can be too high."], "caution": "Some of these results are doubtful; see the notes after them.", "structure": {"cell": {"a": 3.707, "c": 16.775}, "sites": [["Ca", "2g", 0, 0, 0.1323], ["Ca", "2g", 0, 0, 0.3992], ["Mg", "1c", 0.5, 0.5, 0], ["Mg", "2h", 0.5, 0.5, 0.2643], ["Cu", "1d", 0.5, 0.5, 0.5]], "relaxed_in": "r²SCAN", "starting_structure": "a calculated one from the Alexandria database"}, "values": {"filled_shells": {"Cu 3d": {"electrons_per_atom": 9.9, "centre_eV": -2.67, "lower_mark_eV": -2.9, "upper_mark_eV": -2.4}}, "states_at_the_fermi_level_per_eV_per_atom": 0.78, "mean_states_per_eV_per_atom_in_ranges_from_the_fermi_level": {"−1.5 to 0 eV": 0.55, "−0.3 to 0 eV": 0.88, "0 to 0.3 eV": 0.73, "0 to 1.5 eV": 0.64}, "shares_at_the_fermi_level_percent": {"Ca 3d": 54, "Cu 3d": 1, "the rest": 45}, "states_at_the_fermi_level_per_eV_per_atom_of_its_element": {"Ca 3d": 0.85, "Cu 3d": 0.063}}, "ground_state": {"method": "r²SCAN", "program": "our DFT code", "energy_above_hull_meV_per_atom": 66, "magnetic_order": "none"}, "notes_on_the_results": {"notes": ["Within 1.5 eV of the Fermi level the density of states, per eV and atom and averaged over about 0.1 eV, is highest (0.92) at −0.20 eV. Within 1.5 eV of the Fermi level it is lowest (0.34) at the lower end of that range.", "The rest of the states lies in shells that aren't named, such as most elements' outer s, or in no orbital, as between the atoms. At the Fermi level it is so large that the named shells are a poor description. Most metals' empty p shells aren't projected on, so their neighbours' counts and shares take in part of that weight."]}, "run_times": {"this_property": ["Our DFT code, r²SCAN single point with density of states, 2 runs (8 atoms, 300 k-points, 1,296-point k-mesh for the density of states): 15 to 17 s each on 16 vCPUs (AMD EPYC).", "Of these, the runs added for the analysis of the shells (methods run: r²SCAN) used 4.5 vCPU-minutes.", "Of these, the runs added for the analysis of the Fermi level (methods run: r²SCAN) used 4.0 vCPU-minutes.", "A calculation may also rest on runs that weren't added for it."]}}